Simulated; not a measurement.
{"material": "amorphous SiO₂/largely crystalline HfO₂ with an oxide layer of 75% Y and 25% Ga", "family": "dipole layers between amorphous silica and largely crystalline hafnia", "design": {"dopant": "Ga", "codopant": "Y", "share": 75}, "added_cations_1e14_per_cm2": {"Ga": 1.81, "Y": 5.44}, "method": "Learned potentials made this structure. NEP89 quenched the two films, and PET-MAD relaxed them, and then, with every mass set to 25 u, melted the middle of the stack at 5000 K, held it at 3200 K for 4.5 ps, cooled it to 1400 K in 9 ps and then to 100 K, and relaxed it. r²SCAN at 500 eV (PAW, Γ point, dipole correction) then relaxed it for up to 12 steps, towards 0.12 eV/Å. Atoms tagged 0 stayed where the potentials put them, and those tagged 2 moved as one body. The undoped stacks' and crystalline oxides' values were calculated beforehand in the DFT code, with the same PAW files. A threshold shift is the vacuum step of a blank, which is the same stack with a layer of HfO₂, less this stack's.", "check_against_measurements": "This method missed its check: for six elements, differences between mean shifts were 0.32 V off, where 0.25 was allowed and predicting no change gives 0.44. That supports a large change's direction, and not its size. The other quantities are unchecked. No measured shift was compared for Ga. Measured with Y alone, in other stacks: −0.14 V for 0.1 nm of its oxide, and −0.22 V for 0.7 nm (Zheng et al., IEEE Transactions on Electron Devices, 2022).", "limits": "There is no silicon channel, gate metal or fixed charge, and the layer was put at the interface by hand. The potentials have no explicit long-range electrostatics. PET-MAD's energies favour large dipoles more than r²SCAN's do, so it probably exaggerates differences between layers. The slab's free faces can set its gap. The melt's height is fixed by an assumed volume for each oxide, which the added thickness mostly repeats.", "note": "This is one small glass. Its step scatters from glass to glass by 0.6 to 1.2 V, depending on the layer, so only the mean of many is a prediction. A state's shares are as the DFT code divides it among the atoms, and another division would give other shares.", "zero_of_the_shifts": "The blank only adds HfO₂ to HfO₂, which should shift nothing, yet its vacuum step lies 0.26 ± 0.05 V from that of the stack with no layer, for an unknown cause. So the zero of these shifts is unsure by about that much, and those from the blank were mostly more negative than the measured ones. This layer's mean shift is negative from the blank and positive from the stack with no layer, so the calculation doesn't show which way it moves a threshold.", "threshold_shift_of_all_cells_V": {"mean": -0.229, "standard_error": 0.067, "cells": 128, "mean_from_the_stack_with_no_layer": 0.036}, "r2SCAN": {"vacuum_step_hafnia_less_silica_eV": -1.633, "slab_gap_eV": 4.367, "highest_filled_state_shares": {"Si": 0.02, "O": 0.95, "Hf": 0.01, "Y": 0.02, "Ga": 0.0}, "lowest_empty_state_shares": {"Si": 0.0, "O": 0.39, "Hf": 0.61, "Y": 0.0, "Ga": 0.0}, "threshold_shift_V": -0.299, "largest_force_left_eV_per_angstrom": 0.119, "dopants": {"Ga": {"effective_coordination_number": 4.45, "oxygen_bond_angstrom": 1.896, "share_of_its_oxygens_on_Si": 0.2, "share_of_its_oxygens_on_Hf": 0.6}, "Y": {"effective_coordination_number": 4.82, "oxygen_bond_angstrom": 2.232, "share_of_its_oxygens_on_Si": 0.35, "share_of_its_oxygens_on_Hf": 0.57}}, "Si_O_Si_bridges": 42, "oxygens_on_one_Si": 12, "O_O_bonds": 0}, "structure_from_the_learned_potentials": {"cell_angstrom": [10.5, 10.5, 29.0], "elements": "Si O O O O Si Si O O O Si O Si O O Si Si O Si Si O O O O O O O Si O O Si O O O O O O O Si O Si Si O O Si O Si O O O O Si O O O O Si O O O Si O O Si O O Si O O Si Si Si O Hf Hf O O O O O O O O Hf O Hf O O O O O Hf O Hf O Hf O O O O O Hf Hf O O Hf Hf O O O O O Hf Hf O O O O Hf Hf O O O O Hf Hf O O O O Hf Hf O O Hf Hf O Hf Hf O O O Hf O O Y O Y O O O O Ga Y O Y Y O O Y O O Ga O", "tags": "00000101101101110010101010110010110000110110010101101101111000011010010022122212111111222121212112212111221211122211112212211211122222211221221111111111111111111111", "positions_angstrom": [[2.89, 8.423, 5.784], [7.888, 6.806, 6.133], [8.286, 2.009, 7.111], [9.665, 8.575, 5.636], [4.387, 8.602, 5.209], [7.639, 10.083, 13.966], [6.776, 9.222, 8.666], [4.174, 3.348, 9.854], [0.627, 3.741, 12.611], [8.072, 8.752, 7.802], [0.856, 9.402, 11.034], [2.276, 4.863, 10.782], [1.938, 3.24, 6.851], [6.706, 10.217, 9.951], [4.028, 4.584, 14.478], [9.04, 4.913, 9.854], [1.843, 8.073, 8.326], [3.144, 2.26, 6.372], [6.669, 6.853, 10.705], [1.388, 6.0, 6.326], [6.316, 2.082, 10.543], [4.971, 0.527, 5.619], [9.149, 6.691, 13.314], [1.742, 9.541, 5.427], [9.509, 3.244, 10.01], [8.966, 5.626, 8.321], [7.614, 5.483, 10.473], [5.413, 3.692, 14.636], [0.643, 9.047, 7.784], [0.4, 2.81, 6.547], [0.095, 1.895, 10.081], [2.182, 4.626, 6.088], [2.948, 2.224, 13.132], [8.22, 0.442, 15.199], [7.006, 9.18, 5.374], [5.868, 2.868, 6.064], [1.496, 6.551, 7.858], [10.315, 5.756, 6.029], [8.989, 8.001, 12.385], [6.434, 7.746, 9.365], [8.16, 8.385, 6.208], [6.279, 0.626, 11.279], [7.25, 0.37, 12.55], [10.125, 0.452, 6.157], [8.85, 5.644, 6.697], [1.843, 8.498, 9.916], [0.329, 9.528, 6.246], [10.141, 8.368, 11.314], [4.987, 1.571, 8.123], [1.605, 2.342, 10.502], [10.248, 5.553, 10.738], [9.874, 1.693, 7.128], [0.161, 0.381, 10.845], [4.779, 0.517, 11.965], [2.157, 7.042, 5.349], [5.257, 6.616, 11.447], [4.222, 1.277, 13.343], [1.441, 6.286, 12.712], [7.539, 7.841, 11.705], [5.635, 9.435, 7.539], [4.702, 1.822, 6.53], [6.578, 3.609, 8.425], [3.113, 8.473, 7.401], [0.931, 5.062, 11.759], [8.96, 9.22, 13.48], [1.97, 3.516, 8.436], [2.572, 3.515, 9.925], [10.328, 1.296, 8.613], [8.047, 4.34, 6.233], [5.518, 2.658, 9.258], [7.188, 3.207, 6.955], [5.518, 9.542, 5.926], [3.578, 2.125, 21.963], [0.077, 0.654, 23.356], [1.911, 7.445, 18.313], [7.073, 2.124, 21.968], [5.322, 4.612, 23.733], [5.328, 7.053, 23.784], [5.285, 9.295, 20.008], [5.329, 9.861, 23.729], [0.051, 8.856, 17.932], [5.475, 6.06, 19.916], [8.856, 0.696, 19.786], [3.461, 10.027, 19.476], [8.867, 7.029, 16.111], [0.076, 4.956, 19.694], [0.074, 4.652, 21.776], [0.072, 7.376, 21.971], [0.082, 9.903, 21.772], [7.403, 8.777, 17.935], [1.83, 9.858, 23.727], [3.973, 5.296, 16.414], [3.575, 4.653, 21.778], [3.698, 5.156, 19.752], [0.075, 2.127, 21.97], [7.05, 4.935, 19.766], [1.848, 8.706, 19.999], [3.575, 7.373, 21.974], [8.823, 4.612, 23.732], [8.687, 6.052, 19.412], [7.08, 7.371, 21.965], [1.874, 2.278, 18.392], [8.968, 7.546, 18.045], [1.829, 6.083, 19.922], [1.829, 1.8, 23.78], [3.578, 0.654, 23.354], [5.336, 2.623, 18.176], [8.821, 7.056, 23.791], [8.917, 8.687, 20.083], [7.071, 3.808, 18.128], [8.879, 3.582, 20.162], [3.581, 9.898, 21.773], [7.076, 5.906, 23.36], [8.824, 3.242, 22.258], [5.291, 3.451, 20.079], [5.321, 6.712, 15.971], [5.42, 2.229, 13.916], [0.143, 1.043, 17.813], [7.074, 0.656, 23.359], [8.825, 8.492, 22.256], [3.764, 1.282, 18.392], [1.823, 4.608, 23.732], [8.829, 9.865, 23.724], [3.196, 9.062, 17.717], [1.403, 2.801, 14.248], [1.825, 8.489, 22.256], [0.256, 6.213, 17.968], [1.754, 0.748, 19.781], [6.643, 1.108, 18.458], [5.323, 1.805, 23.786], [5.324, 3.244, 22.258], [5.328, 8.49, 22.257], [1.819, 7.05, 23.786], [7.076, 9.902, 21.775], [0.071, 5.904, 23.362], [7.181, 9.918, 19.542], [1.754, 3.486, 20.07], [1.826, 3.242, 22.256], [3.572, 5.904, 23.363], [3.638, 6.487, 18.174], [8.823, 1.804, 23.785], [7.076, 4.649, 21.777], [0.042, 10.135, 19.59], [0.107, 3.649, 18.122], [3.773, 0.14, 14.456], [8.714, 2.305, 18.385], [6.709, 4.582, 14.366], [7.237, 6.622, 14.705], [3.408, 8.101, 14.144], [0.952, 8.754, 15.113], [2.072, 5.986, 16.213], [1.97, 9.361, 12.222], [0.869, 4.559, 16.676], [3.338, 7.308, 12.198], [0.112, 4.425, 15.058], [10.181, 10.308, 15.916], [0.358, 6.654, 14.697], [0.919, 0.888, 14.463], [3.562, 3.942, 18.128], [4.65, 8.81, 15.732], [6.52, 8.982, 14.485], [1.923, 2.952, 16.32], [2.125, 9.724, 14.056], [5.227, 3.431, 16.284]]}, "structure_after_r2SCAN": {"cell_angstrom": [10.5, 10.5, 29.0], "elements": "Si O O O O Si Si O O O Si O Si O O Si Si O Si Si O O O O O O O Si O O Si O O O O O O O Si O Si Si O O Si O Si O O O O Si O O O O Si O O O Si O O Si O O Si O O Si Si Si O Hf Hf O O O O O O O O Hf O Hf O O O O O Hf O Hf O Hf O O O O O Hf Hf O O Hf Hf O O O O O Hf Hf O O O O Hf Hf O O O O Hf Hf O O O O Hf Hf O O Hf Hf O Hf Hf O O O Hf O O Y O Y O O O O Ga Y O Y Y O O Y O O Ga O", "tags": "00000101101101110010101010110010110000110110010101101101111000011010010022122212111111222121212112212111221211122211112212211211122222211221221111111111111111111111", "positions_angstrom": [[2.89, 8.423, 5.784], [7.888, 6.806, 6.133], [8.286, 2.009, 7.111], [9.665, 8.575, 5.636], [4.387, 8.602, 5.209], [7.809, 10.209, 13.811], [6.776, 9.222, 8.666], [4.202, 3.362, 9.846], [0.693, 3.807, 12.42], [8.072, 8.752, 7.802], [0.917, 9.482, 10.956], [2.343, 4.932, 10.678], [1.938, 3.24, 6.851], [6.795, 10.254, 9.891], [4.207, 4.7, 14.089], [9.077, 4.936, 9.838], [1.843, 8.073, 8.326], [3.144, 2.26, 6.372], [6.727, 6.873, 10.694], [1.388, 6.0, 6.326], [6.362, 2.12, 10.503], [4.971, 0.527, 5.619], [9.304, 6.751, 13.086], [1.742, 9.541, 5.427], [9.536, 3.276, 10.004], [8.966, 5.626, 8.321], [7.671, 5.515, 10.485], [5.588, 3.802, 14.24], [0.643, 9.047, 7.784], [0.4, 2.81, 6.547], [0.119, 1.939, 10.061], [2.182, 4.626, 6.088], [3.084, 2.288, 12.871], [8.396, 0.613, 15.0], [7.006, 9.18, 5.374], [5.868, 2.868, 6.064], [1.496, 6.551, 7.858], [10.315, 5.756, 6.029], [9.094, 8.086, 12.226], [6.418, 7.759, 9.367], [8.16, 8.385, 6.208], [6.384, 0.66, 11.197], [7.428, 0.476, 12.405], [10.125, 0.452, 6.157], [8.85, 5.644, 6.697], [1.927, 8.544, 9.885], [0.329, 9.528, 6.246], [10.189, 8.443, 11.112], [4.987, 1.571, 8.123], [1.644, 2.351, 10.469], [10.315, 5.631, 10.62], [9.874, 1.693, 7.128], [0.178, 0.445, 10.844], [4.892, 0.453, 11.856], [2.157, 7.042, 5.349], [5.35, 6.635, 11.476], [4.341, 1.338, 13.153], [1.514, 6.373, 12.587], [7.594, 7.911, 11.657], [5.635, 9.435, 7.539], [4.702, 1.822, 6.53], [6.578, 3.609, 8.425], [3.113, 8.473, 7.401], [0.998, 5.161, 11.633], [9.118, 9.294, 13.343], [1.97, 3.516, 8.436], [2.604, 3.532, 9.904], [10.328, 1.296, 8.613], [8.047, 4.34, 6.233], [5.526, 2.664, 9.24], [7.188, 3.207, 6.955], [5.518, 9.542, 5.926], [3.829, 2.284, 21.56], [0.328, 0.813, 22.953], [2.124, 7.591, 17.916], [7.325, 2.283, 21.565], [5.574, 4.771, 23.33], [5.58, 7.212, 23.381], [5.528, 9.44, 19.616], [5.581, 10.02, 23.326], [0.253, 8.982, 17.591], [5.734, 6.216, 19.48], [9.097, 0.854, 19.395], [3.697, 10.175, 19.113], [8.96, 7.121, 15.818], [0.303, 5.107, 19.313], [0.326, 4.811, 21.373], [0.323, 7.535, 21.568], [0.334, 10.062, 21.369], [7.633, 8.96, 17.558], [2.081, 10.018, 23.324], [4.166, 5.388, 16.027], [3.826, 4.812, 21.375], [3.945, 5.333, 19.354], [0.327, 2.286, 21.567], [7.29, 5.06, 19.362], [2.09, 8.854, 19.616], [3.827, 7.532, 21.57], [9.075, 4.771, 23.329], [8.93, 6.198, 19.082], [7.331, 7.531, 21.562], [2.14, 2.406, 18.052], [9.163, 7.69, 17.72], [2.052, 6.239, 19.514], [2.081, 1.959, 23.377], [3.83, 0.813, 22.952], [5.588, 2.774, 17.779], [9.073, 7.215, 23.388], [9.147, 8.847, 19.701], [7.318, 3.953, 17.706], [9.112, 3.723, 19.76], [3.833, 10.057, 21.37], [7.327, 6.065, 22.957], [9.075, 3.401, 21.855], [5.561, 3.607, 19.683], [5.519, 6.796, 15.629], [5.569, 2.307, 13.594], [0.396, 1.171, 17.464], [7.326, 0.815, 22.956], [9.076, 8.651, 21.853], [4.027, 1.425, 18.048], [2.074, 4.767, 23.329], [9.081, 10.024, 23.321], [3.394, 9.228, 17.356], [1.54, 2.858, 13.989], [2.076, 8.648, 21.853], [0.456, 6.358, 17.563], [1.999, 0.897, 19.432], [6.882, 1.265, 18.077], [5.575, 1.964, 23.383], [5.576, 3.403, 21.855], [5.58, 8.649, 21.854], [2.071, 7.21, 23.383], [7.328, 10.061, 21.372], [0.322, 6.063, 22.958], [7.414, 10.091, 19.157], [2.027, 3.646, 19.691], [2.078, 3.401, 21.853], [3.824, 6.063, 22.96], [3.858, 6.65, 17.767], [9.075, 1.964, 23.382], [7.328, 4.809, 21.374], [0.281, 10.292, 19.216], [0.363, 3.768, 17.79], [3.906, 0.281, 14.335], [8.952, 2.438, 17.968], [6.894, 4.66, 13.958], [7.35, 6.694, 14.348], [3.586, 8.235, 13.947], [1.132, 8.809, 14.957], [2.28, 6.076, 15.85], [2.029, 9.44, 12.127], [1.123, 4.658, 16.358], [3.416, 7.358, 12.056], [0.26, 4.492, 14.81], [10.332, 10.383, 15.661], [0.417, 6.751, 14.552], [1.073, 0.957, 14.246], [3.821, 4.091, 17.76], [4.868, 8.904, 15.525], [6.69, 9.128, 14.305], [2.188, 3.07, 15.989], [2.303, 9.794, 13.926], [5.424, 3.552, 15.891]]}, "run_times": ["melt and quench of 2 cells with the learned potential PET-MAD, 64 runs (164 atoms): 2,831 to 5,038 s each on 4 vCPUs (AMD EPYC, Intel Xeon).", "r²SCAN relaxation, 128 runs (164 atoms): 103 to 878 s each on 16 vCPUs (AMD EPYC, Intel Xeon).", "HSE06 single point, 4 runs (164 atoms): 434 to 702 s each on 16 vCPUs (AMD EPYC, Intel Xeon)."]}